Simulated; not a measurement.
{"formula": "YHgPb2", "space_group": "P4/mmm", "property": "electric field gradients and quadrupole couplings", "method": {"name": "r²SCAN", "program": "dft", "known_error": "These runs use's own PAW data, which differ from the ground state's."}, "notes": ["The gradients are for atoms at rest. Vzz is the tensor's principal value of largest size. A coupling is the size of eQVzz/h, for the isotope's tabulated quadrupole moment Q (Stone, IAEA, INDC(NDS)-0833, 2021).", "Spin–orbit coupling is left out, which can move the gradients at and beside Hg and Pb. In our tests it moved some heavy elements' by next to nothing, and Bi's in Bi₂Se₃ by over half.", "We haven't compared a gradient at Hg and Pb with measurement, so the known error doesn't cover it."], "caution": "Some of these results are doubtful; see the notes after them.", "structure": {"cell": {"a": 4.827, "c": 4.575}, "sites": [["Y", "1a", 0, 0, 0], ["Hg", "1c", 0.5, 0.5, 0], ["Pb", "2e", 0, 0.5, 0.5]], "relaxed_in": "r²SCAN", "starting_structure": "a calculated one from the Alexandria database"}, "values": {"sites": {"Y": {"Vzz_1e21_V_per_m2": -0.31, "asymmetry": 0.0}, "Hg": {"Vzz_1e21_V_per_m2": 9.51, "asymmetry": 0.0, "Vzz_axis": "along c", "isotope": "201Hg", "quadrupole_coupling_size_MHz": 89.0, "highest_NQR_line_MHz": 44.5}, "Pb": {"Vzz_1e21_V_per_m2": 49.3, "asymmetry": 0.16}}}, "ground_state": {"method": "r²SCAN", "program": "dft", "energy_above_hull_meV_per_atom": 5, "magnetic_order": "none"}, "notes_on_the_results": {"notes": ["At Y and Pb, a coarser mesh of k-points may change the gradient by up to a quarter, or by 0.04 × 10²¹ V/m² where it is small."]}, "run_times": {"this_property": ["r²SCAN single point with electric field gradients (4 atoms, 9,720 k-points): 47 s on 4 vCPUs (Intel Xeon).", "r²SCAN single point with electric field gradients on a coarser k-mesh as a check (4 atoms, 3,718 k-points): 51 s on 4 vCPUs (Intel Xeon).", "Together these used 6.5 vCPU-minutes."]}}